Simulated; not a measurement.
{"formula": "AlAsS4", "space_group": "I222", "property": "large polarons", "method": {"name": "r²SCAN+rVV10, by Fröhlich's model and Feynman's solution of it, from the band masses, the Born charges and the vibrations at Γ, with the response to a field in r²SCAN", "program": "dft", "known_error": "In our tests on six simple semiconductors and halides, the electrons' coupling lay within 20% of the value that follows from measurements in five (listed by Devreese, arXiv:cond-mat/0004497) and was half of it in CuCl (whose measured phonon we took from memory), and holes, edges of d or f bands and compounds of Pb, Bi or Po weren't tested."}, "notes": ["Spin–orbit coupling is left out. Where an edge is made of the levels of As, other than s levels, it can change that carrier's mass severalfold, and the other values change with the mass.", "Masses are in electron masses, at the polar phonons' energy from each band edge, and α is the Fröhlich coupling. The model leaves out short-range forces, which can trap a carrier whatever its α.", "Here k is in the reciprocal vectors of the cell that is given.", "The remaining notes are on the crystal's structure and ground state.", "The gap in r²SCAN+rVV10 is typically 20 to 30% too narrow, by our tests."], "caution": "Some of these results are doubtful; see the notes after them.", "structure": {"cell": {"a": 5.825, "b": 5.914, "c": 8.911}, "sites": [["Al", "2a", 0, 0, 0], ["As", "2b", 0.5, 0, 0], ["S", "8k", 0.2383, 0.2923, 0.3714]], "relaxed_in": "r²SCAN+rVV10", "starting_structure": "a guess, made by putting other elements into another crystal's structure, and relaxing or resizing it with learned potentials"}, "values": {"electron_frohlich_coupling": 0.84, "electron_polaron_binding_meV": 43, "electron_polaron_mass_m_e": 1.1, "hole_frohlich_coupling": 1.13, "hole_polaron_binding_meV": 57, "hole_polaron_mass_m_e": 2.2, "mean_longitudinal_polar_phonon_meV": 50}, "ground_state": {"method": "r²SCAN+rVV10", "program": "dft", "energy_above_hull_meV_per_atom": 101, "magnetic_order": "none"}, "notes_on_the_results": {"notes": ["ε∞ is 4.28 and ε₀ is 5.58, and 1/ε∞ − 1/ε₀, as a mean over directions, is 0.0496. The longitudinal polar modes that screen most lie between 21 and 65 meV. One mean stands for them only roughly.", "Electrons, at the zone-boundary point k = (0, 0, 1): the conductivity mass is 0.94, and α uses ⟨√m⟩² = 0.98. Summed over the polar modes, α is 0.84, and with a mean phonon of 50 meV the length √(ħ/2mω) is 8.8 Å. The polaron is bound by 42.8 meV, and its mass is 1.1.", "Holes, at a point near k = (0, 0.62, 0): the conductivity mass is 1.8, and α uses ⟨√m⟩² = 1.9. Summed over the polar modes, α is 1.13, and with a mean phonon of 50 meV the length √(ħ/2mω) is 6.4 Å. The polaron is bound by 56.8 meV, and its mass is 2.2.", "The stiffness against its softest strain is too small, or too uncertain, to tell whether the structure is mechanically stable.", "The remaining notes are on the crystal's structure and ground state.", "Another structure of this formula, one built by analogy with a form of AlPS₄, in space group P-42c, lies 14 meV per atom below the crystal."]}, "run_times": {"this_property": ["r²SCAN+rVV10 finite-difference Γ-point phonons with their ground state (6 atoms, 5×5×5 k-mesh): 52 s on 16 vCPUs (Intel Xeon).", "r²SCAN DFPT permittivity and Born charges with their ground state (6 atoms, 5×5×5 k-mesh, further k-points of its own for the field's response): 11 s on 16 vCPUs (Intel Xeon).", "r²SCAN+rVV10 single point with band energies, 3 runs (6 atoms, 72 k-points): from 7 s (bands at 1 k-point) to 21 s (bands at 99 k-points) on 4 vCPUs (Intel Xeon), summing to 42 s.", "Together these used 20 vCPU-minutes."]}}